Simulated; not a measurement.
{"formula": "Sc3Ru5Si2", "space_group": "P4/mbm", "property": "Mössbauer parameters", "of": {"nucleus": "99Ru"}, "method": {"name": "r²SCAN", "program": "dft", "known_error": "In our tests its isomer shifts missed 11 measured ones by 0.06 mm/s on average, of a range of 1.9."}, "notes": ["The parameters are for atoms at rest. Velocities are for the γ ray of 89.4 keV. The coupling is eQVzz, for the excited level's tabulated quadrupole moment Q of +231 mb (Stone, IAEA, INDC(NDS)-0833, 2021). A site's number counts its element's sites in the structure's order.", "The isomer shift is against Ru metal, from the density at the nucleus by a straight line that is fitted to the measured shifts of 11 sites. Four of those are complex ions, which we calculated in salts of our own choice. We haven't compared this nucleus's calculated couplings with measured ones.", "Where the asymmetry is near 1, the signs and Vzz's axis say little."], "caution": "Some of these results are doubtful; see the notes after them.", "structure": {"cell": {"a": 9.77, "c": 3.231}, "sites": [["Sc", "2a", 0, 0, 0], ["Sc", "4g", 0.1716, 0.6716, 0], ["Ru", "2c", 0, 0.5, 0.5], ["Ru", "8j", 0.0716, 0.2097, 0.5], ["Si", "4g", 0.3714, 0.8714, 0]], "relaxed_in": "r²SCAN", "starting_structure": "a guess, made by putting other elements into another crystal's structure, and relaxing or resizing it with learned potentials"}, "values": {"sites": {"Ru1": {"isomer_shift_mm_per_s": -0.27, "quadrupole_coupling_mm_per_s": 0.54, "Vzz_1e21_V_per_m2": 7.03, "asymmetry": 1.0}, "Ru2": {"isomer_shift_mm_per_s": -0.3, "quadrupole_coupling_mm_per_s": -0.23, "Vzz_1e21_V_per_m2": -3.03, "asymmetry": 0.63, "Vzz_axis": "at right angles to c"}}, "mean_isomer_shift_mm_per_s": -0.29}, "ground_state": {"method": "r²SCAN", "program": "dft", "energy_above_hull_meV_per_atom": 17, "magnetic_order": "none"}, "notes_on_the_results": {"notes": ["At Ru1 the asymmetry is so near 1 that the quadrupole coupling and Vzz have no sign.", "At Ru2, a coarser mesh of k-points changes the quadrupole coupling by 0.03 mm/s.", "By Löwdin's projections, Ru1's d orbitals hold 7.60 electrons, and dxy + dx²−y² − (dxz + dyz)/2 − dz² is +0.16, with z along the axis of Vzz; Ru2's d orbitals hold 7.57 electrons, and dxy + dx²−y² − (dxz + dyz)/2 − dz² is −0.12, with z along the axis of Vzz. These counts move charge from anions to cations, so they compare only between sites with like neighbours, and to about 0.03 electron. A positive imbalance makes Vzz more positive, but uneven p orbitals, which aren't counted, often outweigh it."]}, "run_times": {"this_property": ["r²SCAN single point with electric field gradients, 2 runs (20 atoms): 20 s (288 k-points) and 29 s (600 k-points) on 16 vCPUs (Intel Xeon).", "r²SCAN single point (20 atoms, 288 k-points): 10 s on 16 vCPUs (AMD EPYC).", "Together these used 16 vCPU-minutes."]}}